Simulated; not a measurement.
{"formula": "Ag2In2TeSe3", "space_group": "C2", "property": "Seebeck coefficient against doping and temperature", "of": {"carriers": "electrons"}, "method": {"name": "Boltzmann equation at a constant relaxation time, on r²SCAN's bands with spin–orbit coupling and without rVV10", "program": "The DFT code and BoltzTraP2 26.3.1", "known_error": "In our tests on 18 doped crystals with gaps under 1 eV in r²SCAN, it missed 76 measured coefficients by 24 μV/K in the median, and nine in ten by under 100."}, "notes": ["BoltzTraP2 interpolated the bands from 176 k-points that symmetry leaves distinct, and misses further points near the edges by about 1 meV.", "The undoped values hang on the gap, and the coefficient above all on the assumption that electrons and holes have the same relaxation time. At 300 K they hold only for a perfect crystal, since a real one's defects can outnumber so few carriers.", "Each mass is that of one parabolic band with as many electrons and the same conductivity or Seebeck coefficient. Those are of the electrons alone, and count the undoped crystal's own among them.", "The values without an axis are for grains of all orientations side by side. In so low a symmetry the axes are the conductivity's principal ones, which are found anew at each doping and temperature.", "While one sign of carrier conducts, the coefficient depends on how the relaxation time changes with energy, and not on its length. The second set of values has scattering in proportion to the density of states, which in doped crystals missed measurements by more, nearly always falling short, and sometimes had the wrong sign.", "The highest power factor is sought among the dopings of 10¹⁷ to 10²¹ per cm³ that give the coefficient the carriers' own sign, and leave the Fermi level within 0.5 eV of the gap.", "Doping only moves the Fermi level in the static crystal's bands, which is crude at 10²¹ per cm³. Phonon drag and polarons are left out, and whether the crystal can be so doped or so heated isn't calculated.", "The remaining notes are on the crystal's structure and ground state.", "r²SCAN+rVV10 puts Cu's and Ag's filled d levels too high, so such a compound's gap is typically 0.6 to 1.1 eV too narrow, and can close."], "caution": "Some of these results are doubtful; see the notes after them.", "structure": {"cell": {"a": 13.485, "b": 6.165, "c": 6.248, "beta": 116.81}, "sites": [["Ag", "4c", 0.1331, 0, 0.8679], ["In", "4c", 0.1272, 0.5196, 0.3848], ["Te", "2a", 0, 0.2526, 0], ["Se", "2b", 0, 0.7603, 0.5], ["Se", "4c", 0.2507, 0.2659, 0.7412]], "relaxed_in": "r²SCAN+rVV10", "starting_structure": "a calculated one from the Open Quantum Materials Database"}, "values": {"net_doping_per_cm3": [1e+18, 1e+19, 1e+20, 1e+21], "seebeck_coefficient_microvolt_per_K": {"300 K": [-161, -54, null, null], "600 K": [-245, -105, null, null], "900 K": [-198, -148, null, null]}, "seebeck_coefficient_with_scattering_by_density_of_states_microvolt_per_K": {"300 K": [-106, -15, null, null], "600 K": [-180, -41, null, null], "900 K": [-172, -72, null, null]}, "seebeck_coefficient_by_axis_microvolt_per_K": {"best conducting": {"300 K": [-160, -53, null, null], "600 K": [-243, -104, null, null], "900 K": [-193, -146, null, null]}, "second": {"300 K": [-161, -54, null, null], "600 K": [-246, -106, null, null], "900 K": [-202, -149, null, null]}, "third": {"300 K": [-163, -55, null, null], "600 K": [-248, -107, null, null], "900 K": [-202, -150, null, null]}}, "conductivity_over_relaxation_time_1e18_per_ohm_m_s": {"300 K": [0.35, 2.5, null, null], "600 K": [0.31, 2.3, null, null], "900 K": [0.59, 2.2, null, null]}, "conductivity_over_relaxation_time_by_axis_1e18_per_ohm_m_s": {"best conducting": {"300 K": [0.39, 2.7, null, null], "600 K": [0.34, 2.5, null, null], "900 K": [0.64, 2.3, null, null]}, "second": {"300 K": [0.35, 2.5, null, null], "600 K": [0.31, 2.3, null, null], "900 K": [0.59, 2.2, null, null]}, "third": {"300 K": [0.31, 2.3, null, null], "600 K": [0.28, 2.1, null, null], "900 K": [0.54, 2.0, null, null]}}, "undoped_seebeck_coefficient_microvolt_per_K": {"300 K": -486, "600 K": -262, "900 K": -182}, "undoped_seebeck_coefficient_with_scattering_by_density_of_states_microvolt_per_K": {"300 K": -624, "600 K": -301, "900 K": -192}, "undoped_seebeck_coefficient_by_axis_microvolt_per_K": {"best conducting": {"300 K": -415, "600 K": -249, "900 K": -174}, "second": {"300 K": -532, "600 K": -269, "900 K": -187}, "third": {"300 K": -531, "600 K": -269, "900 K": -186}}, "undoped_conductivity_over_relaxation_time_1e18_per_ohm_m_s": {"300 K": 0.00066, "600 K": 0.077, "900 K": 0.48}, "undoped_conductivity_over_relaxation_time_by_axis_1e18_per_ohm_m_s": {"best conducting": {"300 K": 0.00077, "600 K": 0.085, "900 K": 0.52}, "second": {"300 K": 0.00065, "600 K": 0.076, "900 K": 0.47}, "third": {"300 K": 0.00057, "600 K": 0.069, "900 K": 0.44}}, "undoped_carriers_of_each_sign_per_cm3": {"300 K": 1500000000000000.0, "600 K": 2.3e+17, "900 K": 1.7e+18}, "fermi_level_above_the_conduction_band_bottom_eV": {"300 K": [0.04, 0.19, null, null], "600 K": [-0.01, 0.18, null, null], "900 K": [-0.01, 0.14, null, null]}, "conductivity_mass_in_electron_masses": {"300 K": [0.081, 0.11, null, null], "600 K": [0.095, 0.12, null, null], "900 K": [0.12, 0.13, null, null]}, "seebeck_mass_in_electron_masses": {"300 K": [0.068, 0.084, null, null], "600 K": [0.076, 0.089, null, null], "900 K": [0.086, 0.096, null, null]}, "highest_power_factor_over_relaxation_time_1e10_W_per_m_K2_s": {"300 K": 0.93, "600 K": 2.6, "900 K": 4.9}, "doping_at_that_power_factor_per_cm3": {"300 K": 1e+18, "600 K": 7e+18, "900 K": 2e+19}, "seebeck_coefficient_at_that_power_factor_microvolt_per_K": {"300 K": -137, "600 K": -126, "900 K": -115}, "gap_of_these_bands_eV": 0.37}, "ground_state": {"method": "r²SCAN+rVV10", "program": "dft", "energy_above_hull_meV_per_atom": 8, "magnetic_order": "none"}, "notes_on_the_results": {"notes": ["The undoped crystal's own electrons and holes change the coefficient by 10 μV/K or more up to 10¹⁸ per cm³ at 900 K, and the second set's often at heavier doping and lower temperature too. Those values hang on the gap, and on giving electrons and holes the same relaxation time. r²SCAN usually makes a gap too narrow. HSE06 gives these bands a gap of 0.85 eV.", "The bands have a gap of 0.37 eV, against a gap of 0.44 eV without spin–orbit coupling.", "Within 0.3 eV of their bottom, the conduction bands have minima at Γ (one valley).", "A null Seebeck coefficient at one doping is where the Fermi level would lie over 0.5 eV beyond the gap, which wasn't calculated."]}, "run_times": {"this_property": ["r²SCAN single point, 2 runs (8 atoms): 10 s (36 k-points) and 22 s (180 k-points) on 4 vCPUs (AMD EPYC).", "r²SCAN single point with band energies (8 atoms, 96 k-points, bands at 180 k-points): 14 s on 16 vCPUs (AMD EPYC).", "r²SCAN single point with band energies, 3 runs (8 atoms, 96 k-points): from 13 s (bands at 6 k-points) to 16 s (bands at 15 k-points) on 4 vCPUs (AMD EPYC), summing to 43 s.", "r²SCAN+SOC single point with band energies, 4 runs (8 atoms, 75 k-points): from 18 s (bands at 34 k-points) to 47 s (bands at 81 k-points) on 16 vCPUs (AMD EPYC), summing to 2.1 min.", "BoltzTraP2, band interpolation and Boltzmann transport (8 atoms, 10 bands, 176 irreducible k-points): 17 s on 4 vCPUs (AMD EPYC).", "BoltzTraP2, band interpolation and search for valleys (8 atoms, 10 bands, 176 irreducible k-points): 13 s on 4 vCPUs (AMD EPYC).", "Together these used 45 vCPU-minutes."]}}